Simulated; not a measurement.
{"formula": "GdNiO2", "space_group": "C2/m", "property": "band gap", "method": {"name": "HSE06, without phonons or spin–orbit coupling", "program": "dft", "known_error": "In our tests on 44 magnetic insulators of 3d metals, HSE06 missed the measured gap, mostly an edge of absorption, by 0.7 eV on average, and was usually too wide."}, "notes": ["Whether the gap is direct is judged in the zone of the magnetic cell, which is 4 times as large as the crystal's primitive cell and folds its bands.", "Excitations within a partly filled d shell can absorb light far below this gap.", "HSE06 with spin–orbit coupling isn't set up here for magnets.", "The remaining notes are on the crystal's structure and ground state.", "r²SCAN+U can choose the wrong magnetic order, or give one to a crystal that really has none."], "caution": "The crystal's structure or ground state is in some doubt; see the notes after the results.", "structure": {"cell": {"a": 6.244, "b": 3.644, "c": 5.928, "beta": 107.68}, "sites": [["Gd", "2a", 0, 0, 0], ["Ni", "2d", 0, 0.5, 0.5], ["O", "4i", 0.386, 0, 0.1801]], "relaxed_in": "r²SCAN+U (U = 2.4 eV on Ni)", "starting_structure": "a calculated one from the Alexandria database"}, "values": {"band_gap_eV": 2.94, "gap_type": "indirect", "least_direct_gap_eV": 3.03, "band_gap_with_spin_orbit_eV": null, "sizes_of_the_largest_moments_within_atomic_spheres_μB": {"Gd": 6.87, "Ni": 0.96}}, "ground_state": {"method": "r²SCAN+U", "program": "dft", "energy_above_hull_meV_per_atom": 296, "band_gap_eV": 2.39, "magnetic_order": "antiferromagnetic"}, "notes_on_the_results": {"notes": ["The remaining notes are on the crystal's structure and ground state.", "The lowest calculated mixture of competing phases rests on the fitted energy of Ni, with which that metal's compounds are usually off by 0.1 eV for each of its atoms, and seldom by over 0.3. Alloys and other metal-rich compounds of Ni are left out in r²SCAN+U, and one of them might lower the mixture.", "In rougher runs, whose k-points may differ, another magnetic order has nearly the lowest one's energy, and a gap in r²SCAN+U that is about 0.4 eV narrower."]}, "run_times": {"this_property": ["HSE06 single point with band energies (16 atoms, 36 k-points, bands at 7 k-points, spin-polarised): 7.7 min on 16 vCPUs (AMD EPYC)."]}}